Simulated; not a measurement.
{"material": "amorphous SiO₂/largely crystalline HfO₂ with an oxide layer of 50% Sc and 50% Y", "family": "dipole layers between amorphous silica and largely crystalline hafnia", "design": {"dopant": "Y", "codopant": "Sc", "share": 50}, "added_cations_1e14_per_cm2": {"Sc": 3.63, "Y": 3.63}, "method": "Learned potentials made this structure. NEP89 quenched the two films, and PET-MAD relaxed them, and then, with every mass set to 25 u, melted the middle of the stack at 5000 K, held it at 3200 K for 4.5 ps, cooled it to 1400 K in 9 ps and then to 100 K, and relaxed it. r²SCAN at 500 eV (PAW, Γ point, dipole correction) then relaxed it for up to 12 steps, towards 0.12 eV/Å. Atoms tagged 0 stayed where the potentials put them, and those tagged 2 moved as one body. The undoped stacks' and crystalline oxides' values were calculated beforehand in the DFT code, with the same PAW files. A threshold shift is the vacuum step of a blank, which is the same stack with a layer of HfO₂, less this stack's.", "check_against_measurements": "This method missed its check: for six elements, differences between mean shifts were 0.32 V off, where 0.25 was allowed and predicting no change gives 0.44. That supports a large change's direction, and not its size. The other quantities are unchecked. Measured with Sc alone, in other stacks: −0.05 V for a whole film of its oxide, with fixed charge taken out (Adachi et al., ECS Transactions 11(4), 157, 2007). Measured with Y alone, in other stacks: −0.14 V for 0.1 nm of its oxide, and −0.22 V for 0.7 nm (Zheng et al., IEEE Transactions on Electron Devices, 2022).", "limits": "There is no silicon channel, gate metal or fixed charge, and the layer was put at the interface by hand. The potentials have no explicit long-range electrostatics. PET-MAD's energies favour large dipoles more than r²SCAN's do, so it probably exaggerates differences between layers. The slab's free faces can set its gap. The melt's height is fixed by an assumed volume for each oxide, which the added thickness mostly repeats.", "note": "This is one small glass. Its step scatters from glass to glass by 0.6 to 1.2 V, depending on the layer, so only the mean of many is a prediction. A state's shares are as the DFT code divides it among the atoms, and another division would give other shares.", "zero_of_the_shifts": "The blank only adds HfO₂ to HfO₂, which should shift nothing, yet its vacuum step lies 0.26 ± 0.05 V from that of the stack with no layer, for an unknown cause. So the zero of these shifts is unsure by about that much, and those from the blank were mostly more negative than the measured ones.", "threshold_shift_of_all_cells_V": {"mean": -0.287, "standard_error": 0.081, "cells": 128, "mean_from_the_stack_with_no_layer": -0.023}, "r2SCAN": {"vacuum_step_hafnia_less_silica_eV": 0.424, "slab_gap_eV": 3.948, "highest_filled_state_shares": {"O": 0.93, "Si": 0.0, "Hf": 0.07, "Sc": 0.0, "Y": 0.0}, "lowest_empty_state_shares": {"O": 0.33, "Si": 0.03, "Hf": 0.09, "Sc": 0.54, "Y": 0.02}, "threshold_shift_V": -0.878, "largest_force_left_eV_per_angstrom": 0.107, "dopants": {"Sc": {"effective_coordination_number": 4.81, "oxygen_bond_angstrom": 2.097, "share_of_its_oxygens_on_Si": 0.27, "share_of_its_oxygens_on_Hf": 0.6}, "Y": {"effective_coordination_number": 4.96, "oxygen_bond_angstrom": 2.243, "share_of_its_oxygens_on_Si": 0.53, "share_of_its_oxygens_on_Hf": 0.53}}, "Si_O_Si_bridges": 42, "oxygens_on_one_Si": 12, "O_O_bonds": 0}, "structure_from_the_learned_potentials": {"cell_angstrom": [10.5, 10.5, 29.0], "elements": "O O Si Si Si O O O Si O O Si O O Si O Si O Si Si O O O O O Si O Si O O O O Si O Si Si O O Si O O O O Si O O O O O O Si O O Si O O O O O O Si O Si O Si Si O O O Si Si O O O O O O O Hf O O Hf O Hf O Hf Hf O Hf O Hf Hf O O Hf O O O Hf O O O O O O Hf O O Hf O O Hf O O Hf O Hf O Hf O Hf Hf Hf O Hf O Hf O O O Hf O O O O O O O O O Hf O O Hf Sc Y Sc Y O O Y Sc O Sc O O O O O Y O O O O", "tags": "11100011100110011011101000011110000000100010011110101111001111101011100022111121112122111221121122212221122111211111211112212211121212112211111211111111111111111111", "positions_angstrom": [[5.166, 10.364, 11.218], [8.945, 2.949, 10.413], [0.561, 6.607, 10.922], [5.177, 0.056, 6.89], [10.236, 8.836, 7.275], [8.065, 0.122, 8.589], [3.387, 3.817, 12.457], [2.02, 10.345, 10.493], [7.342, 2.94, 10.694], [1.141, 4.42, 7.669], [4.697, 5.555, 5.709], [2.878, 4.914, 11.427], [10.386, 2.412, 12.514], [2.021, 5.082, 5.304], [1.091, 3.98, 6.103], [9.736, 0.552, 10.66], [4.711, 9.594, 12.568], [6.965, 6.523, 6.852], [9.018, 9.949, 9.714], [6.317, 5.536, 9.308], [0.958, 6.373, 9.354], [5.476, 10.496, 8.452], [7.656, 6.525, 9.177], [4.266, 1.364, 6.49], [8.49, 2.088, 6.86], [3.159, 6.142, 5.835], [2.283, 10.496, 5.519], [5.238, 0.784, 9.871], [1.306, 5.328, 11.734], [1.146, 2.291, 10.159], [1.132, 8.04, 11.404], [9.384, 10.019, 6.479], [2.674, 8.983, 6.033], [4.204, 9.258, 6.61], [2.622, 1.268, 6.503], [8.585, 3.684, 6.516], [8.774, 4.814, 7.696], [2.877, 6.382, 7.422], [2.284, 1.208, 9.662], [6.706, 0.15, 6.283], [2.934, 7.616, 5.151], [1.292, 8.655, 6.864], [0.679, 10.221, 12.884], [8.154, 0.487, 7.01], [1.854, 2.555, 5.924], [8.197, 9.01, 10.69], [2.954, 4.831, 9.763], [5.903, 3.827, 14.463], [6.808, 4.354, 10.22], [9.471, 7.399, 7.083], [6.781, 4.294, 13.203], [7.084, 4.106, 5.925], [5.355, 6.53, 10.154], [10.215, 2.06, 10.928], [6.517, 1.758, 10.011], [5.539, 8.127, 12.354], [10.009, 3.853, 5.67], [5.543, 4.683, 8.072], [9.6, 6.376, 11.546], [9.957, 6.582, 14.626], [8.862, 7.694, 15.193], [3.617, 6.296, 11.993], [1.666, 9.505, 11.846], [2.164, 1.002, 8.062], [5.14, 6.661, 11.748], [2.068, 5.464, 8.485], [1.029, 0.823, 15.454], [3.841, 1.637, 9.879], [6.927, 2.988, 12.252], [8.352, 6.4, 7.715], [6.032, 5.204, 6.599], [10.206, 9.215, 8.856], [9.473, 3.222, 22.205], [1.967, 10.083, 21.586], [10.322, 1.629, 20.314], [7.207, 1.966, 16.903], [4.413, 5.26, 16.2], [5.392, 7.749, 17.772], [3.41, 8.483, 22.034], [4.998, 10.21, 14.028], [7.755, 4.297, 20.175], [8.872, 4.962, 18.554], [10.052, 8.566, 23.849], [6.104, 3.437, 21.179], [1.998, 1.488, 23.511], [3.179, 1.446, 21.848], [6.204, 6.079, 16.805], [2.597, 8.64, 16.09], [10.111, 1.021, 14.066], [4.227, 3.265, 22.0], [8.784, 1.304, 22.0], [0.814, 10.367, 19.836], [2.31, 10.218, 18.442], [6.908, 4.639, 22.745], [6.081, 10.375, 20.912], [9.651, 3.086, 18.24], [9.864, 6.916, 21.964], [7.31, 7.63, 23.776], [6.035, 6.503, 22.824], [2.556, 6.687, 17.933], [9.978, 10.058, 21.709], [1.602, 3.438, 21.711], [2.079, 8.534, 23.664], [7.501, 8.869, 20.008], [3.146, 2.301, 15.234], [0.724, 6.809, 23.424], [1.821, 6.698, 21.726], [2.374, 1.661, 19.959], [3.667, 4.646, 18.073], [2.583, 4.898, 19.91], [1.99, 4.914, 23.734], [3.968, 1.094, 18.659], [0.032, 6.041, 17.975], [5.03, 1.632, 20.36], [6.105, 7.11, 19.812], [4.86, 9.839, 19.297], [8.818, 5.126, 21.966], [4.466, 2.89, 18.032], [8.821, 8.652, 18.399], [7.653, 9.973, 17.46], [1.304, 6.646, 19.632], [3.121, 5.059, 22.025], [0.61, 3.271, 23.405], [7.732, 4.684, 16.856], [8.48, 8.426, 22.371], [9.994, 1.306, 23.693], [3.568, 8.616, 17.984], [10.326, 5.001, 20.232], [3.065, 7.979, 20.014], [7.477, 10.22, 22.369], [0.904, 3.271, 19.71], [10.014, 5.097, 23.746], [6.942, 2.115, 22.271], [5.494, 8.274, 21.587], [7.522, 6.733, 21.332], [0.166, 8.36, 19.519], [4.04, 6.65, 23.086], [4.406, 10.407, 22.272], [9.66, 8.195, 16.521], [7.763, 6.773, 18.479], [8.484, 1.35, 18.342], [7.35, 7.159, 15.512], [5.139, 5.595, 21.078], [0.786, 10.156, 23.299], [3.773, 3.974, 14.523], [1.137, 6.856, 16.197], [3.01, 0.012, 15.327], [6.547, 0.154, 15.769], [1.824, 3.472, 17.871], [3.107, 9.311, 12.62], [10.423, 4.68, 13.551], [1.359, 2.851, 16.027], [9.922, 10.459, 18.351], [7.982, 3.152, 15.482], [10.043, 2.99, 15.068], [5.463, 5.424, 18.641], [1.722, 4.754, 15.043], [6.275, 5.738, 12.514], [4.38, 0.1, 16.796], [8.057, 7.709, 12.256], [8.244, 4.566, 13.802], [8.19, 1.167, 14.581], [8.632, 8.812, 14.031], [7.619, 1.112, 20.041]]}, "structure_after_r2SCAN": {"cell_angstrom": [10.5, 10.5, 29.0], "elements": "O O Si Si Si O O O Si O O Si O O Si O Si O Si Si O O O O O Si O Si O O O O Si O Si Si O O Si O O O O Si O O O O O O Si O O Si O O O O O O Si O Si O Si Si O O O Si Si O O O O O O O Hf O O Hf O Hf O Hf Hf O Hf O Hf Hf O O Hf O O O Hf O O O O O O Hf O O Hf O O Hf O O Hf O Hf O Hf O Hf Hf Hf O Hf O Hf O O O Hf O O O O O O O O O Hf O O Hf Sc Y Sc Y O O Y Sc O Sc O O O O O Y O O O O", "tags": "11100011100110011011101000011110000000100010011110101111001111101011100022111121112122111221121122212221122111211111211112212211121212112211111211111111111111111111", "positions_angstrom": [[5.304, 10.354, 11.162], [9.026, 2.899, 10.29], [0.605, 6.57, 10.882], [5.177, 0.056, 6.89], [10.236, 8.836, 7.275], [8.065, 0.122, 8.589], [3.441, 3.711, 12.333], [2.12, 10.247, 10.379], [7.428, 2.925, 10.584], [1.141, 4.42, 7.669], [4.697, 5.555, 5.709], [2.926, 4.859, 11.376], [10.45, 2.344, 12.438], [2.021, 5.082, 5.304], [1.091, 3.98, 6.103], [9.751, 0.5, 10.66], [4.849, 9.538, 12.48], [6.965, 6.523, 6.852], [9.007, 9.923, 9.713], [6.342, 5.53, 9.294], [0.978, 6.383, 9.308], [5.476, 10.496, 8.452], [7.646, 6.561, 9.159], [4.266, 1.364, 6.49], [8.49, 2.088, 6.86], [3.159, 6.142, 5.835], [2.283, 10.496, 5.519], [5.287, 0.805, 9.85], [1.353, 5.278, 11.664], [1.2, 2.228, 10.137], [1.245, 7.961, 11.376], [9.384, 10.019, 6.479], [2.674, 8.983, 6.033], [4.204, 9.258, 6.61], [2.622, 1.268, 6.503], [8.585, 3.684, 6.516], [8.774, 4.814, 7.696], [2.877, 6.382, 7.422], [2.342, 1.167, 9.652], [6.706, 0.15, 6.283], [2.934, 7.616, 5.151], [1.292, 8.655, 6.864], [0.869, 10.192, 12.765], [8.154, 0.487, 7.01], [1.854, 2.555, 5.924], [8.184, 8.98, 10.675], [2.984, 4.819, 9.714], [6.078, 3.683, 14.367], [6.944, 4.369, 10.157], [9.471, 7.399, 7.083], [6.916, 4.203, 13.105], [7.084, 4.106, 5.925], [5.347, 6.463, 10.15], [10.26, 2.003, 10.87], [6.539, 1.813, 9.872], [5.635, 8.054, 12.297], [10.009, 3.853, 5.67], [5.543, 4.683, 8.072], [9.622, 6.363, 11.404], [10.258, 6.494, 14.381], [9.205, 7.612, 14.98], [3.67, 6.21, 12.016], [1.811, 9.425, 11.747], [2.164, 1.002, 8.062], [5.19, 6.582, 11.749], [2.068, 5.464, 8.485], [1.173, 0.697, 15.345], [3.88, 1.632, 9.884], [7.012, 2.91, 12.133], [8.352, 6.4, 7.715], [6.032, 5.204, 6.599], [10.206, 9.215, 8.856], [9.875, 3.059, 21.951], [2.369, 9.919, 21.332], [10.698, 1.476, 20.047], [7.474, 1.781, 16.757], [4.661, 5.177, 15.968], [5.756, 7.642, 17.457], [3.812, 8.32, 21.781], [5.15, 10.144, 13.924], [8.137, 4.128, 19.895], [9.223, 4.795, 18.275], [10.454, 8.403, 23.596], [6.502, 3.272, 20.94], [2.4, 1.324, 23.257], [3.581, 1.283, 21.594], [6.509, 5.961, 16.527], [2.9, 8.52, 15.874], [10.246, 0.885, 13.964], [4.629, 3.101, 21.747], [9.186, 1.14, 21.746], [1.204, 10.22, 19.594], [2.678, 10.095, 18.178], [7.31, 4.475, 22.492], [6.477, 10.21, 20.668], [10.034, 2.923, 17.927], [10.266, 6.753, 21.71], [7.712, 7.466, 23.522], [6.437, 6.339, 22.571], [2.894, 6.551, 17.691], [10.38, 9.894, 21.456], [2.005, 3.275, 21.458], [2.481, 8.371, 23.411], [7.88, 8.705, 19.754], [3.3, 2.158, 15.119], [1.126, 6.646, 23.171], [2.223, 6.535, 21.472], [2.759, 1.512, 19.72], [4.008, 4.521, 17.848], [2.969, 4.765, 19.674], [2.392, 4.75, 23.48], [4.348, 0.968, 18.43], [0.371, 5.901, 17.727], [5.437, 1.474, 20.109], [6.5, 6.942, 19.566], [5.226, 9.685, 19.055], [9.22, 4.963, 21.712], [4.816, 2.77, 17.795], [9.219, 8.48, 18.189], [8.066, 9.811, 17.22], [1.664, 6.487, 19.394], [3.523, 4.896, 21.772], [1.012, 3.108, 23.152], [8.018, 4.55, 16.618], [8.882, 8.262, 22.117], [10.396, 1.142, 23.439], [3.927, 8.474, 17.761], [10.694, 4.841, 19.97], [3.45, 7.828, 19.758], [7.879, 10.056, 22.115], [1.276, 3.117, 19.498], [10.416, 4.933, 23.492], [7.344, 1.949, 22.013], [5.896, 8.111, 21.334], [7.921, 6.571, 21.07], [0.559, 8.205, 19.293], [4.442, 6.486, 22.832], [4.808, 10.244, 22.019], [10.02, 8.05, 16.305], [8.126, 6.62, 18.207], [8.861, 1.174, 18.09], [7.676, 7.063, 15.207], [5.542, 5.432, 20.815], [1.188, 9.992, 23.045], [3.908, 3.829, 14.401], [1.482, 6.726, 15.96], [3.212, -0.073, 15.22], [6.797, -0.04, 15.642], [2.182, 3.346, 17.678], [3.26, 9.219, 12.484], [10.574, 4.517, 13.475], [1.487, 2.709, 15.928], [10.302, 10.286, 18.131], [8.11, 2.979, 15.305], [10.174, 2.837, 14.944], [5.808, 5.322, 18.358], [1.913, 4.577, 14.903], [6.324, 5.645, 12.483], [4.698, -0.032, 16.592], [8.125, 7.648, 12.232], [8.394, 4.478, 13.637], [8.311, 1.035, 14.377], [8.986, 8.791, 13.869], [8.028, 0.933, 19.791]]}, "run_times": ["melt and quench of 2 cells with the learned potential PET-MAD, 64 runs (164 atoms): 2,066 to 5,312 s each on 4 vCPUs (AMD EPYC, Intel Xeon).", "r²SCAN relaxation, 128 runs (164 atoms): 88 to 698 s each on 16 vCPUs (AMD EPYC, Intel Xeon).", "HSE06 single point, 4 runs (164 atoms): 453 to 908 s each on 16 vCPUs (AMD EPYC, Intel Xeon)."]}